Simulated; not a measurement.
{"formula": "Pd6Au2Bi", "space_group": "C2/m", "property": "Mössbauer parameters", "of": {"nucleus": "197Au"}, "method": {"name": "r²SCAN", "program": "dft", "known_error": "Those of linear gold(I) were 11 to 38% too small, and those of square-planar gold(III) up to 1.9 mm/s off, most of all where the measured one is near zero."}, "notes": ["Spin–orbit coupling is left out, which can move the gradients at and beside Au and Bi. In our tests it moved some heavy elements' by next to nothing, and Bi's in Bi₂Se₃ by over half."], "values": {"sites": {"Au": {"isomer_shift_mm_per_s": null, "quadrupole_splitting_mm_per_s": -0.79, "Vzz_1e21_V_per_m2": -6.97, "asymmetry": 0.67, "Vzz_axis": "at 48° to its shortest bond (to Pd)"}}}, "structure": {"cell": {"a": 8.862, "b": 4.14, "c": 8.489, "beta": 106.48}, "sites": [["Pd", "4i", 0.0104, 0, 0.339], ["Pd", "4i", 0.3392, 0, 0.4462], ["Pd", "4i", 0.3415, 0, 0.1152], ["Au", "4i", 0.3143, 0, 0.7587], ["Bi", "2a", 0, 0, 0]], "relaxed_in": "r²SCAN", "starting_structure": "a calculated one from the Alexandria database"}, "ground_state": {"method": "r²SCAN", "program": "dft", "energy_above_hull_meV_per_atom": 48, "magnetic_order": "none"}, "notes_on_the_results": {"notes": ["The parameters are for atoms at rest. Velocities are for the γ ray of 77.3 keV. The splitting has the sign of eQVzz, for the ground level's tabulated quadrupole moment Q of +547 mb (Stone, IAEA, INDC(NDS)-0833, 2021).", "At Au the isomer shift comes out as +1.14 mm/s.", "By Löwdin's projections in the DFT code, Au's d orbitals hold 9.72 electrons, and dxy + dx²−y² − (dxz + dyz)/2 − dz² is −0.01, with z along the axis of Vzz. These counts move charge from anions to cations, so they compare only between sites with like neighbours, and to about 0.03 electron. A positive imbalance makes Vzz more positive, but uneven p orbitals, which aren't counted, often outweigh it.", "The isomer shift is against a source in Pt, from the density at the nucleus by a straight line that is fitted to the measured shifts of 12 sites. It misses those by nearly a fifth of their range, so the shift isn't given as a value."]}, "run_times": {"this_property": ["r²SCAN single point with electric field gradients (9 atoms, 2,800 k-points): 1.9 min on 16 vCPUs (Intel Xeon).", "r²SCAN single point with electric field gradients on a coarser k-mesh as a check (9 atoms, 1,296 k-points): 3.4 min on 4 vCPUs (Intel Xeon).", "r²SCAN single point (9 atoms, 576 k-points): 15 s on 16 vCPUs (AMD EPYC).", "Together these used 48 vCPU-minutes."]}}